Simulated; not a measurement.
{"formula": "Ba2Ru3O8", "space_group": "C2/m", "property": "relaxed structure and formation energy", "method": {"name": "r²SCAN", "program": "dft", "known_error": "On oxides and halides in our tests, it missed measured formation enthalpies by 0.07 eV per atom and volumes by 1% on average. Its competing phases and elements may have used one too. Put on one zero, their energies agreed within 0.13 meV per atom in nine of ten, but about one magnetic run in fifty ended in another state."}, "notes": ["A learned potential took the relaxation's first steps, and DFT finished it. No distortion of lower symmetry was looked for, except any that an order of spins or orbitals brings, so the crystal may be unstable against one.", "The hull is built from a list of measured and predicted phases of these elements, in the same method. Most of those were relaxed by a learned potential and then loosely by DFT, which in a few left the potential's cell as it was.", "In our tests the cohesive energies of 22 transition metals missed by 0.4 eV per atom on average, and a compound carries its elements' errors in proportion.", "A label such as Ru1 counts that element's sites, in the structure's order.", "The formation energy is relative to bcc Ba, hcp Ru and O₂ molecules.", "Our list of phases has no other structure of this formula, so none was compared.", "Its gap is called direct or indirect in the zone of the magnetic cell, which is twice as large as the crystal's primitive cell and folds its bands.", "The calculation leaves out spin–orbit coupling, which is strong on Ru, and can change or remove the moments, and with them the order and any gap.", "r²SCAN can choose the wrong magnetic order, or give one to a crystal that really has none."], "caution": "Some of these results are doubtful; see the notes after them.", "structure": {"cell": {"a": 12.1, "b": 6.38, "c": 5.374, "beta": 110.41}, "sites": [["Ba", "4i", 0.2828, 0, 0.822], ["Ru", "2a", 0, 0, 0], ["Ru", "4h", 0, 0.2553, 0.5], ["O", "4i", 0.0884, 0, 0.3999], ["O", "4i", 0.402, 0, 0.5134], ["O", "8j", 0.0894, 0.2137, 0.8784]], "relaxed_in": "r²SCAN", "before_relaxation": {"source": "a calculated one from the Alexandria database", "space_group": "C2/m", "cell": {"a": 12.054, "b": 6.506, "c": 5.449, "beta": 110.59}, "sites": [["Ba", "4i", 0.2839, 0, 0.8239], ["Ru", "2a", 0, 0, 0], ["Ru", "4h", 0, 0.2574, 0.5], ["O", "4i", 0.0867, 0, 0.4008], ["O", "4i", 0.3981, 0, 0.4975], ["O", "8j", 0.0893, 0.21, 0.8767]]}}, "values": {"formation_energy_eV_per_atom": -1.783, "energy_above_hull_meV_per_atom": 67, "cohesive_energy_eV_per_atom": 5.3, "band_gap_eV": 0.53, "gap_is_direct": false, "least_direct_gap_eV": 0.55, "density_g_per_cm3": 6.03, "volume_Å3_per_atom": 14.96, "magnetic_order": "antiferromagnetic", "kind_of_order_is_decided_in_this_method": true, "net_moment_μB_per_formula_unit": 0.0, "dimensions_of_bonding": 3, "is_polar": false, "nearest_neighbours_Å": {"Ru–O": 1.96, "Ba–O": 2.55}, "neighbours": {"Ba": "6 O at 2.55 to 2.81 Å [distorted BaO₆ trigonal prism; 1 more O at 3.49 Å]", "Ru1": "6 O (4 at 1.99 and 2 at 2.04 Å) [RuO₆ octahedron, angles 78 to 102°]", "Ru2": "6 O (2 at 1.96, 2 at 1.98 and 2 at 2.12 Å) [RuO₆ octahedron, angles 76 to 104°]", "O1": "3 Ru (1 at 2.04 and 2 at 2.12 Å) and 1 Ba at 2.64 Å", "O2": "2 Ru at 1.98 Å (104° apart) and 1 Ba at 2.55 Å", "O3": "2 Ru at 1.96 and 1.99 Å (106° apart) and 2 Ba at 2.57 and 2.81 Å"}, "shortest_distances_of_other_pairs_Å": {"Ru–Ru": 3.12, "Ba–Ru": 3.64, "Ba–Ba": 3.94}, "lowest_mixture_of_other_formulas": [{"formula": "BaRuO3", "space_group": "P6_3/mmc", "share_of_atoms": 0.769, "formation_energy_eV_per_atom": -2.047, "structure_is_from": "the Materials Project"}, {"formula": "RuO2", "space_group": "P4_2/mnm", "share_of_atoms": 0.231, "formation_energy_eV_per_atom": -1.193, "structure_is_from": "the Materials Project"}], "energy_above_that_mixture_meV_per_atom": 67}, "notes_on_the_results": {"notes": ["In its magnetic order, a distortion strains the crystal by up to 0.4% and shifts atoms by up to 0.03 Å, which is averaged out in the structure that is given. Before that averaging, Ru1 has 6 O (2 at 1.96, 2 at 2.01 and 2 at 2.04 Å).", "Without a U, the gap in r²SCAN of a compound with moments on an open d shell can be several times too narrow."]}, "run_times": {"relaxation_and_ground_state": ["The learned potential PET-MAD, first guess at the structure, which DFT may not use (13 atoms): 12 s on 4 vCPUs (AMD EPYC).", "r²SCAN single point, 2 runs (13 atoms): 7 s (120 k-points, light settings) and 11 s (48 k-points, spin-polarised) on 4 vCPUs (AMD EPYC).", "r²SCAN single point, 20 runs (spin-polarised): from 7 s (13 atoms, 128 k-points, light settings) to 36 s (26 atoms, 105 k-points) on 16 vCPUs (AMD EPYC), summing to 4.3 min.", "r²SCAN relaxation, 4 runs (spin-polarised): from 21 s (13 atoms, 120 k-points, 6 steps) to 70 s (26 atoms, 60 k-points, 14 steps) on 16 vCPUs, summing to 3.0 min.", "r²SCAN single point with band energies, 2 runs (26 atoms, 105 k-points, spin-polarised): 37 s (bands at 53 k-points) and 64 s (bands at 176 k-points) on 16 vCPUs (AMD EPYC).", "Together these used 2.4 vCPU-hours."]}}